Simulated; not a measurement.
{"formula": "C12H30IKN6O6", "space_group": "R-3", "property": "spin–orbit splittings at the band edges", "method": {"name": "r²SCAN with spin–orbit coupling", "program": "dft", "known_error": "In our tests on 11 semiconductors with no atom heavier than tellurium, r²SCAN's split-off energies were typically 5% under the measured ones (in Carrier and Wei, arXiv:cond-mat/0403409), while its gaps are usually too narrow, and its spin splittings have had only one test against measurement (Sakano et al., arXiv:1205.3005)."}, "notes": ["The bands, and so the gap, were made self-consistent with spin–orbit coupling, with no atom moved.", "The crystal has an inversion, which with time reversal keeps every level twofold, so no band's spins are split.", "Coordinates of k are in the reciprocal axes of the conventional cell.", "The remaining notes are on the crystal's structure and ground state.", "In a crystal of molecules, the gap in r²SCAN+rVV10 was typically 35 to 45% narrower than by G₀W₀ in our tests.", "With spin–orbit coupling a gap in r²SCAN+rVV10 is usually too narrow, so it needn't be nearer the real one than the gap without."], "caution": "Some of these results are doubtful; see the notes after them.", "structure": {"cell": {"a": 10.794, "c": 15.32}, "sites": [["K", "3a", 0, 0, 0], ["C", "18f", 0.0272, 0.1471, 0.2479], ["C", "18f", 0.0279, 0.1495, 0.7798], ["O", "18f", 0.0331, 0.1761, 0.8706], ["N", "18f", 0.0489, 0.284, 0.2148], ["H", "18f", 0.0352, 0.5665, 0.0906], ["H", "18f", 0.0263, 0.1493, 0.3195], ["H", "18f", 0.0371, 0.2708, 0.8787], ["H", "18f", 0.0464, 0.2465, 0.7448], ["H", "18f", 0.0441, 0.4525, 0.8172], ["I", "3b", 0, 0, 0.5]], "relaxed_in": "r²SCAN+rVV10", "starting_structure": "a measured one from the Crystallography Open Database"}, "values": {"r²SCAN_gap_without_the_coupling_eV": 4.16, "r²SCAN_gap_with_the_coupling_eV": 3.95, "valence_top_at": "zone-boundary point k = (0.5, 0, 0.5)", "conduction_bottom_at": "Γ", "valence_spin_splitting_meV": 0, "valence_spin_splitting_coefficient_α_eV_Å": 0, "conduction_spin_splitting_meV": 0, "conduction_spin_splitting_coefficient_α_eV_Å": 0}, "ground_state": {"method": "r²SCAN+rVV10", "program": "dft", "energy_above_hull_meV_per_atom": 141, "magnetic_order": "none"}, "notes_on_the_results": {"notes": ["Without the coupling, the valence edge at the zone-boundary point k = (0.5, 0, 0.5) has three levels within 129 meV. With it, the second pair of levels there lies 55 meV lower than the first, and the third 632 meV lower. The closest fit to one threefold level has a split-off energy of 597 meV. That doesn't count as a value, since without the coupling another level lies 385 meV lower, and the coupling here may be strong enough to mingle the two.", "Without the coupling, the conduction edge isn't a threefold level that lies clear of the other bands, so it gets no split-off energy."]}, "run_times": {"this_property": ["r²SCAN single point, 2 runs (56 atoms): 7 s (3×3×3 k-mesh) and 10 s (100 k-points) on 16 vCPUs (Intel Xeon).", "r²SCAN single point with band energies, 2 runs (56 atoms, 3×3×3 k-mesh): 14 s (bands at 35 k-points) and 14 s (bands at 31 k-points) on 16 vCPUs (Intel Xeon).", "r²SCAN+SOC single point with band energies (56 atoms, 3×3×3 k-mesh, with a search for the band edges over many further k-points): 21 s on 16 vCPUs (Intel Xeon).", "Together these used 18 vCPU-minutes."]}}